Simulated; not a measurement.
{"formula": "SrMgSn(PO4)2", "space_group": "P-1", "property": "Mössbauer parameters", "of": {"nucleus": "119Sn"}, "method": {"name": "r²SCAN", "program": "dft", "known_error": "In our tests its isomer shifts missed 27 measured ones by 0.12 mm/s on average, and its splittings were typically a quarter off, and too large for tin(II)."}, "notes": ["The parameters are for atoms at rest. Velocities are for the γ ray of 23.87 keV. The splitting has the sign of eQVzz, for the excited level's tabulated quadrupole moment Q of −132 mb (Stone, IAEA, INDC(NDS)-0833, 2021).", "The isomer shift is against CaSnO₃ or SnO₂, from the density at the nucleus by a straight line that is fitted to the measured shifts of 27 sites. How well it ranks similar crystals hasn't been tested.", "Spin–orbit coupling is left out, which can move the gradients at and beside Sn. In our tests it moved some heavy elements' by next to nothing, and Bi's in Bi₂Se₃ by over half.", "The remaining notes are on the crystal's structure and ground state.", "The gap in r²SCAN is typically 20 to 30% too narrow, by our tests."], "caution": "The crystal's structure or ground state is in some doubt; see the notes after the results.", "structure": {"cell": {"a": 5.393, "b": 8.337, "c": 9.518, "alpha": 110.28, "beta": 106.14, "gamma": 92.78}, "sites": [["Sr", "2i", 0.1065, 0.2588, 0.5049], ["Mg", "2i", 0.3832, 0.6963, 0.8863], ["Sn", "2i", 0.0182, 0.8381, 0.1218], ["P", "2i", 0.1809, 0.5157, 0.2458], ["P", "2i", 0.4484, 0.9821, 0.7361], ["O", "2i", 0.0517, 0.6019, 0.8995], ["O", "2i", 0.1399, 0.7073, 0.2743], ["O", "2i", 0.1621, 0.4877, 0.3921], ["O", "2i", 0.2394, 0.0436, 0.6328], ["O", "2i", 0.312, 0.0631, 0.3198], ["O", "2i", 0.3126, 0.8277, 0.7532], ["O", "2i", 0.4417, 0.4887, 0.2128], ["O", "2i", 0.4144, 0.8671, 0.0988]], "relaxed_in": "r²SCAN", "starting_structure": "a calculated one from the Alexandria database"}, "values": {"sites": {"Sn": {"isomer_shift_mm_per_s": 3.14, "quadrupole_splitting_mm_per_s": 2.09, "Vzz_1e21_V_per_m2": -25.1, "asymmetry": 0.18, "Vzz_axis": "at 39° to its shortest bond (to O)"}}}, "ground_state": {"method": "r²SCAN", "program": "dft", "energy_above_hull_meV_per_atom": 45, "magnetic_order": "none"}, "notes_on_the_results": {"notes": ["By Löwdin's projections, Sn's valence shell holds 1.68 s and 1.37 p electrons, of which the p orbital along the axis of Vzz holds 0.65 electrons, and the two across it 0.36 each on average. These counts move charge from anions to cations, so they compare only between sites with like neighbours, and to about 0.03 electron. In our tests such counts followed large changes of a gradient, but not always those of about 10%. In a few test crystals an s electron was worth about +3.6 mm/s of shift, and a p electron −0.4.", "The remaining notes are on the crystal's structure and ground state.", "The crystal's relaxation moved far from the starting structure."]}, "run_times": {"this_property": ["r²SCAN single point with electric field gradients (26 atoms, 112 k-points): 26 s on 16 vCPUs (AMD EPYC).", "r²SCAN single point (26 atoms, 112 k-points): 25 s on 16 vCPUs (AMD EPYC).", "Together these used 14 vCPU-minutes."]}}